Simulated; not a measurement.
{"formula": "SrSc2O4", "space_group": "Fd-3m", "property": "dielectric response", "method": {"name": "r²SCAN perturbation theory, at 0 K", "program": "dft", "known_error": "In our tests against measurements, in r²SCAN, electronic permittivities under 5, in transition metals' compounds, were typically 10% off (4 crystals), and static ones under 20 were 4% off (85, mostly measured at room temperature)."}, "notes": ["The indices and the reflectance, at normal incidence, hold well below the gap and above the vibrations, and the polarisability is by Clausius and Mossotti's relation.", "Tensors have x along a and y in the plane of a and b, and a Born tensor is that of the atom at its site's listed position, with a row for each direction of the field.", "The listed frequencies are harmonic, at Γ and transverse, with each degenerate set given once. Stability away from Γ wasn't calculated.", "The remaining notes are on the crystal's structure and ground state.", "The gap in r²SCAN is typically 20 to 30% too narrow, by our tests."], "caution": "The crystal's structure or ground state is in some doubt; see the notes after the results.", "structure": {"origin_choice": 2, "cell": {"a": 9.255}, "sites": [["Sr", "8a", 0.125, 0.125, 0.125], ["Sc", "16d", 0.5, 0.5, 0.5], ["O", "32e", 0.2701, 0.2701, 0.2701]], "relaxed_in": "r²SCAN", "starting_structure": "a calculated one from the Materials Project"}, "values": {"static_permittivity": 19.4, "electronic_permittivity": 3.83, "ionic_permittivity": 15.6, "refractive_index": 1.96, "principal_refractive_indices": [1.957, 1.957, 1.957], "birefringence": 0.0, "reflectance_below_the_gap": 0.105, "electronic_polarisability_Å3_per_formula_unit": 11.5, "static_permittivity_tensor": [[19.4, 0, 0], [0, 19.4, 0], [0, 0, 19.4]], "electronic_permittivity_tensor": [[3.83, 0, 0], [0, 3.83, 0], [0, 0, 3.83]], "born_charges_e": [{"site": "Sr", "mean": 2.53}, {"site": "Sc", "mean": 3.64, "tensor": [[3.64, 0.79, 0.79], [0.79, 3.64, 0.79], [0.79, 0.79, 3.64]]}, {"site": "O", "mean": -2.45, "tensor": [[-2.45, 0.07, 0.07], [0.07, -2.45, 0.07], [0.07, 0.07, -2.45]]}], "infrared_active_frequencies_cm-1": [156, 240, 387, 493], "permittivity_that_each_adds": [0.17, 14.1, 0.32, 0.98], "other_optical_frequencies_cm-1": [151, 169, 235, 262, 294, 355, 425, 449, 451, 547, 589, 639], "highest_polar_longitudinal_frequency_cm-1": 646}, "ground_state": {"method": "r²SCAN", "program": "dft", "energy_above_hull_meV_per_atom": 63, "magnetic_order": "none"}, "notes_on_the_results": {"notes": ["Of the 15.6 that the ions add to the mean permittivity, 14.1 comes from the vibration at 240 cm⁻¹ (kinetic energy 52% O and 46% Sc). The lowest vibration that adds 0.1 or more is at 156 cm⁻¹ (51% Sr, 34% Sc and 15% O), and adds 0.17. The polar vibrations' mean frequency, weighted by what each adds and taken over inverse squares, is 246 cm⁻¹.", "The lowest optical vibration's kinetic energy is 93% Sr, and the highest one's 100% O.", "The structure's symmetry forbids piezoelectricity.", "The remaining notes are on the crystal's structure and ground state.", "The crystal lies 63 meV per atom above another structure of this formula, one from the Materials Project in space group Pnma."]}, "run_times": {"this_property": ["r²SCAN DFPT Γ-point phonons, permittivity and Born charges with their ground state (14 atoms, 4×4×4 k-mesh, further k-points of its own for the field's response): 22 s on 16 vCPUs (Intel Xeon)."]}}